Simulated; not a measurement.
{"formula": "Ca2AlTiO5", "space_group": "Cc", "property": "orbital make-up of the electronic states", "method": {"name": "r²SCAN+U (U = 1.4 eV on Ti), with Löwdin's projections of the states", "program": "our DFT code", "known_error": "In our tests on eleven compounds of Cr to Ni, VASP's U, which acts on other orbitals than our DFT code's, gave the d states 1 to 9 points more of the valence edge, in one made the lowest empty state another band's, and moved the d states' centre up by up to 0.4 eV and the anion's p down by up to 0.6 in the five where those were compared, while another choice of orbitals often changes a share by 10 to 60% of itself."}, "notes": ["Our DFT code projects the states on free atoms' orbitals, made orthogonal by Löwdin's method, and our own script averages over energy, so counts and shares are approximate.", "A shell's centre is the mean energy of the middle 80% of its filled states, over all its element's atoms, and its marks are the means around their 10% and 90% points. Its count includes its share of the bonds, so a formally empty shell has one too.", "What a shell has below the lowest energy that is counted, as in the 2s bands of N, O and F, is left out, so its count can be short.", "Energies are from the valence-band top, and states are counted down to −12 eV. A shell may have gaps between its marks, so its centre is a mean and needn't be a level. Weight in a distant band can pull a mark far out, and the centre too.", "The U lowers the filled states of the shell that it acts on and raises the empty ones, so these figures depend on its size.", "The shares of the highest filled and the lowest empty state are means over any states that are degenerate with them. Those within 0.3 eV can differ, since a flatter band nearby can outweigh that state.", "The rest of the states lies in shells that aren't named, such as most elements' outer s, or in no orbital, as between the atoms. Most metals' empty p shells aren't projected on, so their neighbours' counts and shares take in part of that weight.", "The empty d shell of Ca is projected on for the shares, and not for the counts.", "The d shell of Ca is wide enough to take in part of the neighbours' states, so its weight in the filled states can be too high.", "The remaining notes are on the crystal's structure and ground state.", "r²SCAN+U can choose the wrong magnetic order, or give one to a crystal that really has none.", "A U can give moments to a compound with one d electron that really has none, as it does the metal SrVO₃, and VO₂, whose ions really pair.", "With a U, an order of the d orbitals can distort a crystal far more than it really does."], "caution": "The crystal's structure or ground state is in some doubt; see the notes after the results.", "values": {"filled_shells": {"Al 3p": {"electrons_per_atom": 0.7, "centre_eV": -6.22, "lower_mark_eV": -7.6, "upper_mark_eV": -4.5}, "Ti 3d": {"electrons_per_atom": 2.2, "centre_eV": -3.47, "lower_mark_eV": -6.2, "upper_mark_eV": -0.1}, "O 2p": {"electrons_per_atom": 5.2, "centre_eV": -4.97, "lower_mark_eV": -6.8, "upper_mark_eV": -3.6}}, "shares_within_0.3_eV_of_the_valence_band_top_percent": {"Ti 3d": 81, "O 2p": 14, "Ca 3d": 3, "Al 3p": 1, "the rest": 2}, "shares_within_0.3_eV_of_the_conduction_band_bottom_percent": {"Ti 3d": 86, "Ca 3d": 6, "O 2p": 4, "the rest": 3}, "shares_of_the_highest_filled_state_percent": {"Ti 3d": 81, "O 2p": 15, "Ca 3d": 2, "the rest": 2}, "shares_of_the_lowest_empty_state_percent": {"Ti 3d": 83, "Ca 3d": 6, "O 2p": 2, "the rest": 9}, "other_spins_edge_below_the_valence_band_top_eV": 2.99, "other_spins_edge_above_the_conduction_band_bottom_eV": 0.44, "top_and_bottom_have_opposite_spins": false}, "structure": {"cell": {"a": 15.404, "b": 5.653, "c": 5.456, "beta": 110.07}, "sites": [["Ca", "4a", 0, 0.2209, 0], ["Ca", "4a", 0.2263, 0.2754, 0.1593], ["Al", "4a", 0.3606, 0.1781, 0.7855], ["Ti", "4a", 0.1122, 0.2511, 0.5827], ["O", "4a", 0.0934, 0.4577, 0.8444], ["O", "4a", 0.1308, 0.0429, 0.3212], ["O", "4a", 0.2598, 0.332, 0.7597], ["O", "4a", 0.359, 0.0871, 0.4656], ["O", "4a", 0.4654, 0.3267, 0.9189]], "relaxed_in": "r²SCAN+U (U = 1.4 eV on Ti)", "starting_structure": "a calculated one from the Materials Project"}, "ground_state": {"method": "r²SCAN+U", "program": "our DFT code", "energy_above_hull_meV_per_atom": 13, "magnetic_order": "ferromagnetic", "kind_of_order_is_decided_in_this_method": false}, "notes_on_the_results": {"notes": ["The remaining notes are on the crystal's structure and ground state.", "The crystal's relaxation began in space group Ima2 with 18 atoms in the primitive cell, and didn't keep that symmetry.", "The magnetic order is undecided, since the lowest states are too close to rank with confidence.", "The electrons with a U may settle in several states, and this is the lowest that a search found in this cell."]}, "run_times": {"this_property": ["Our DFT code, r²SCAN+U single point with density of states, 2 runs (18 atoms, 5×5×5 k-mesh, 11×11×11 k-mesh for the density of states, spin-polarised): 2.5 to 3.2 min each on 16 vCPUs (AMD EPYC).", "Of these, the runs added for the analysis of the shells (methods run: r²SCAN+U) used 51 vCPU-minutes.", "Of these, the runs added for the analysis of the band edges (methods run: r²SCAN+U) used 40 vCPU-minutes.", "A calculation may also rest on runs that weren't added for it."]}}